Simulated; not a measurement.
{"formula": "Mn2Cu4InSn", "space_group": "R-3m", "property": "Mössbauer parameters", "of": {"nucleus": "119Sn"}, "method": {"name": "r²SCAN", "program": "dft", "known_error": "In our tests its isomer shifts missed 27 measured ones by 0.12 mm/s on average, and its splittings were typically a quarter off, and too large for tin(II)."}, "notes": ["The parameters are for atoms at rest. Velocities are for the γ ray of 23.87 keV. The splitting has the sign of eQVzz, for the excited level's tabulated quadrupole moment Q of −132 mb (Stone, IAEA, INDC(NDS)-0833, 2021).", "The hyperfine field rests on the calculated magnetic order, leaves out its orbital and dipolar parts, and isn't given as a value. At Sb in Pd₂MnSb it was 15% too large (Phys. Rev. C 13, OSTI 7362589).", "The isomer shift is against CaSnO₃ or SnO₂, from the density at the nucleus by a straight line that is fitted to the measured shifts of 27 sites. How well it ranks similar crystals hasn't been tested.", "Spin–orbit coupling is left out, which can move the gradients at and beside In and Sn. In our tests it moved some heavy elements' by next to nothing, and Bi's in Bi₂Se₃ by over half.", "The gradients are those of the magnetic state, whose order, uneven filling of the orbitals or slight distortion can give a site a gradient or an asymmetry that the structure's symmetry forbids.", "The remaining notes are on the crystal's structure and ground state.", "r²SCAN can give a metal moments that are too large, or that the real one lacks, and can choose the wrong order."], "values": {"sites": {"Sn": {"isomer_shift_mm_per_s": 1.44, "quadrupole_splitting_mm_per_s": -0.02, "Vzz_1e21_V_per_m2": 0.2, "asymmetry": 0, "Vzz_axis": "along c (towards a neighbouring Cu)", "contact_hyperfine_field_T": null}}}, "structure": {"cell": {"a": 4.37, "c": 21.43}, "sites": [["Mn", "6c", 0, 0, 0.2509], ["Cu", "6c", 0, 0, 0.1248], ["Cu", "6c", 0, 0, 0.3749], ["In", "3a", 0, 0, 0], ["Sn", "3b", 0, 0, 0.5]], "relaxed_in": "r²SCAN", "starting_structure": "a calculated one from the Alexandria database"}, "ground_state": {"method": "r²SCAN", "program": "dft", "energy_above_hull_meV_per_atom": 43, "magnetic_order": "ferromagnetic"}, "notes_on_the_results": {"notes": ["At Sn the calculation gives a contact hyperfine field of +41.6 T, counted as positive along the crystal's net spin moment.", "By Löwdin's projections, Sn's valence shell holds 1.51 s and 3.63 p electrons, of which the p orbital along the axis of Vzz holds 1.20 electrons, and the two across it 1.22 each on average. These counts move charge from anions to cations, so they compare only between sites with like neighbours, and to about 0.03 electron. In our tests an imbalance of under 0.2 electron followed the gradient poorly. In a few test crystals an s electron was worth about +3.6 mm/s of shift, and a p electron −0.4."]}, "run_times": {"this_property": ["r²SCAN single point with electric field gradients, 2 runs (8 atoms, spin-polarised): 49 s (1,728 k-points) and 89 s (4,000 k-points) on 16 vCPUs (AMD EPYC).", "r²SCAN single point (8 atoms, 864 k-points, spin-polarised): 29 s on 16 vCPUs (AMD EPYC).", "Together these used 45 vCPU-minutes."]}}